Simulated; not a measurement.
{"formula": "La4RhAu3", "space_group": "Pmm2", "property": "Mössbauer parameters", "of": {"nucleus": "197Au"}, "method": {"name": "r²SCAN", "program": "dft", "known_error": "Those of linear gold(I) were 11 to 38% too small, and those of square-planar gold(III) up to 1.9 mm/s off, most of all where the measured one is near zero."}, "notes": ["Spin–orbit coupling is left out, which can move the gradients at and beside Au. In our tests it moved some heavy elements' by next to nothing, and Bi's in Bi₂Se₃ by over half.", "The line was fitted to shifts from −1.47 to +2.45 mm/s, so one outside that range may be further off."], "structure": {"cell": {"a": 4.055, "b": 4.793, "c": 11.032}, "sites": [["La", "1a", 0, 0, 0], ["La", "1b", 0, 0.5, 0.2916], ["La", "1c", 0.5, 0, 0.5377], ["La", "1d", 0.5, 0.5, 0.7963], ["Rh", "1a", 0, 0, 0.761], ["Au", "1b", 0, 0.5, 0.578], ["Au", "1c", 0.5, 0, 0.2458], ["Au", "1d", 0.5, 0.5, 0.0734]], "relaxed_in": "r²SCAN", "starting_structure": "a calculated one from the Alexandria database"}, "values": {"sites": {"Au1": {"isomer_shift_mm_per_s": null, "quadrupole_splitting_mm_per_s": 1.38, "Vzz_1e21_V_per_m2": 12.0, "asymmetry": 0.74, "Vzz_axis": "along a"}, "Au2": {"isomer_shift_mm_per_s": null, "quadrupole_splitting_mm_per_s": 2.31, "Vzz_1e21_V_per_m2": 21.8, "asymmetry": 0.02, "Vzz_axis": "along a"}, "Au3": {"isomer_shift_mm_per_s": null, "quadrupole_splitting_mm_per_s": -1.71, "Vzz_1e21_V_per_m2": -15.4, "asymmetry": 0.52, "Vzz_axis": "along b"}}}, "ground_state": {"method": "r²SCAN", "program": "dft", "energy_above_hull_meV_per_atom": 4, "magnetic_order": "none"}, "notes_on_the_results": {"notes": ["The parameters are for atoms at rest. Velocities are for the γ ray of 77.3 keV. The splitting has the sign of eQVzz, for the ground level's tabulated quadrupole moment Q of +547 mb (Stone, IAEA, INDC(NDS)-0833, 2021). A site's number counts its element's sites in the structure's order.", "At Au1 the isomer shift comes out as +7.56 mm/s.", "At Au2 the isomer shift comes out as +6.92 mm/s.", "At Au3 the isomer shift comes out as +7.27 mm/s.", "By Löwdin's projections in the DFT code, Au1's d orbitals hold 9.55 electrons, and dxy + dx²−y² − (dxz + dyz)/2 − dz² is −0.01, with z along the axis of Vzz; Au2's d orbitals hold 9.59 electrons, and dxy + dx²−y² − (dxz + dyz)/2 − dz² is −0.01, with z along the axis of Vzz; Au3's d orbitals hold 9.56 electrons, and dxy + dx²−y² − (dxz + dyz)/2 − dz² is 0.00, with z along the axis of Vzz. These counts move charge from anions to cations, so they compare only between sites with like neighbours, and to about 0.03 electron. A positive imbalance makes Vzz more positive, but uneven p orbitals, which aren't counted, often outweigh it.", "The isomer shift is against a source in Pt, from the density at the nucleus by a straight line that is fitted to the measured shifts of 12 sites. It misses those by nearly a fifth of their range, so the shift isn't given as a value."]}, "run_times": {"this_property": ["r²SCAN single point with electric field gradients (8 atoms, 1,800 k-points): 39 s on 16 vCPUs (Intel Xeon).", "r²SCAN single point with electric field gradients on a coarser k-mesh as a check (8 atoms, 858 k-points): 3.6 min on 4 vCPUs (Intel Xeon).", "r²SCAN single point (8 atoms, 432 k-points): 69 s on 4 vCPUs (AMD EPYC).", "Together these used 29 vCPU-minutes."]}}